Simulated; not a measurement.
{"formula": "Ca2CuAl2", "space_group": "Immm", "property": "Bader charges", "method": {"name": "r²SCAN, with Bader's analysis of the density", "program": "our DFT code", "known_error": "In our tests on over 100 crystals, our DFT code's and VASP's mean charges of an element differed by 0.01 e in the median, and by about 0.3 e at most, in perchlorates, where our DFT code's match a calculation with all the electrons."}, "notes": ["A Bader charge is not an oxidation state: in a salt it's usually smaller, and in an alloy it also counts how the atoms share the space.", "Our own script averages the atoms' charges, and gives any maximum of the density on a bond between two like atoms of a non-metal or metalloid to those atoms.", "Electrons between the atoms, as in an electride, count as an atom's unless the density has a maximum there."], "structure": {"cell": {"a": 4.379, "b": 5.371, "c": 9.775}, "sites": [["Ca", "4i", 0, 0, 0.3073], ["Cu", "2b", 0, 0.5, 0.5], ["Al", "4g", 0, 0.2434, 0]], "relaxed_in": "r²SCAN", "starting_structure": "a calculated one from the Alexandria database"}, "values": {"mean_charges_e": {"Ca": 1.31, "Cu": -1.81, "Al": -0.4}, "mean_basin_volumes_Å3": {"Ca": 15.9, "Cu": 30.7, "Al": 26.2}}, "ground_state": {"method": "r²SCAN", "program": "our DFT code", "energy_above_hull_meV_per_atom": 47, "magnetic_order": "none"}, "run_times": {"this_property": ["Our DFT code, r²SCAN single point with Bader charges (5 atoms, 784 k-points): 19 s on 4 vCPUs (AMD EPYC)."]}}